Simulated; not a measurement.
{"material": "amorphous Ti₇₇Hf₂₃ oxide", "nominal_atomic_percent": {"Hf": 7.67, "O": 66.67, "Ti": 25.67}, "how_its_cells_were_made": "The learned potential PET-MAD-S 1.6 cooled 6 melts of about 102 atoms (starting temperature 2900 to 3300 K) at 65 to 73 K/ps, with its pressure corrected to DFT's, to 45% of their starting temperature, and then to 300 K in a few ps. VASP, in r²SCAN+rVV10 without spin, then relaxed each glass's atoms and volume at 0 K. Springs kept the hot anions from pairing. So fast a quench leaves more disorder than a real glass has, and the composition may really crystallise or unmix.", "cell": "Number 3 of 6. One cell's values scatter about the glass's.", "atoms_in_the_cell": {"Hf": 7, "O": 66, "Ti": 26}, "structure": {"method": "A learned potential's quench, last relaxed in r²SCAN+rVV10 by our DFT code.", "cubic_cell_side_angstrom": 10.444, "positions_angstrom": {"Hf": [[6.0, 8.45, 6.11], [1.78, 4.92, 4.11], [10.08, 2.0, 9.06], [2.94, 7.95, 4.2], [9.41, 10.33, 6.7], [8.41, 7.68, 0.73], [9.92, 7.45, 3.73]], "O": [[1.05, 0.2, 5.96], [5.03, 5.75, 1.81], [6.12, 6.2, 5.79], [6.46, 8.08, 1.29], [6.9, 9.37, 4.38], [8.32, 2.07, 10.29], [7.83, 8.77, 6.96], [1.2, 9.1, 0.38], [9.96, 6.84, 1.67], [6.6, 2.6, 6.88], [7.71, 1.93, 3.42], [0.14, 0.09, 8.52], [9.35, 3.3, 1.87], [10.1, 2.02, 6.82], [2.78, 6.18, 10.39], [3.05, 10.21, 4.41], [3.86, 8.67, 10.01], [10.26, 5.37, 3.54], [7.8, 5.7, 0.53], [5.73, 1.49, 9.49], [4.07, 2.09, 2.29], [8.96, 9.56, 10.43], [1.79, 7.99, 8.61], [10.38, 8.41, 7.13], [9.98, 0.77, 2.94], [1.94, 0.56, 2.24], [3.41, 3.51, 10.22], [3.44, 3.6, 4.38], [8.84, 3.55, 8.34], [7.43, 6.38, 3.26], [3.14, 1.7, 6.22], [3.8, 0.6, 0.22], [1.35, 3.85, 2.31], [8.22, 0.85, 8.29], [10.29, 5.84, 7.27], [2.47, 6.36, 2.73], [8.57, 4.05, 5.54], [3.41, 6.02, 5.03], [1.0, 3.99, 5.76], [0.54, 4.8, 10.39], [5.3, 1.48, 4.66], [4.66, 4.45, 7.03], [1.12, 6.83, 5.04], [1.48, 1.93, 4.17], [1.19, 3.22, 8.33], [6.31, 9.44, 9.36], [8.76, 6.87, 5.39], [5.01, 7.97, 4.27], [2.44, 5.77, 7.92], [9.68, 9.51, 4.73], [6.27, 4.15, 9.14], [5.17, 6.22, 9.63], [8.1, 0.84, 5.46], [9.37, 7.48, 9.29], [3.59, 8.56, 2.15], [6.15, 3.31, 1.15], [7.57, 6.02, 7.83], [4.87, 7.37, 7.58], [2.96, 0.03, 8.29], [8.49, 8.68, 2.66], [4.99, 9.97, 6.92], [6.25, 4.06, 4.46], [0.66, 1.85, 0.34], [7.17, 0.57, 1.45], [1.14, 8.68, 3.35], [2.7, 8.39, 6.22]], "Ti": [[2.01, 4.51, 9.38], [3.61, 1.67, 4.0], [8.3, 0.04, 3.69], [4.51, 2.33, 0.54], [7.66, 2.34, 1.6], [7.12, 2.61, 8.54], [8.86, 7.19, 7.44], [5.78, 5.64, 7.9], [7.56, 5.51, 4.85], [6.84, 2.3, 5.07], [7.54, 0.15, 10.04], [4.68, 10.27, 9.09], [2.69, 9.78, 1.08], [3.64, 6.78, 1.43], [9.8, 4.06, 6.83], [0.27, 8.88, 9.28], [6.15, 5.12, 0.4], [0.95, 10.4, 4.02], [4.66, 4.74, 5.28], [0.67, 2.08, 2.07], [10.26, 4.89, 1.67], [3.14, 10.24, 6.55], [1.37, 7.06, 6.95], [3.53, 7.22, 8.94], [1.41, 2.18, 6.05], [6.54, 8.01, 3.05]]}}, "density": {"method": "The volume that VASP's r²SCAN+rVV10 gave after the learned potential's quench.", "known_error": "It was 4% from the measured density (root mean square) in 45 oxide glasses and dense films.", "g_per_cm3": 5.17}, "thermal_conductivity": {"method": "Calculated by the harmonic theory of Allen and Feldman, in r²SCAN+rVV10 without spin, by our plane-wave PAW DFT code. That relaxed the cell's atoms again at its volume, to 0.003 eV/Å, and found its force constants by perturbation theory, at 500 eV and Γ. They were interpolated to 4×4×4 wavevectors, with the long-ranged forces of the Born charges. A mode's diffusivity sums its couplings to the others by the heat flux, and we gave that sum's delta function a Gaussian's standard deviation of 1.3 meV, which is four spacings of the lower half of the modes. The modes have Bose–Einstein statistics, and the structure is frozen at every temperature. Anharmonicity, the long free paths of sound waves, any electrons' heat and a film's interfaces are left out.", "known_error": "It usually reads low, and it failed its check on films. For about 55 bulk oxide glasses at room temperature, it gave a median 0.8 of the measured value, and 0.65 to 1.1 for eight in ten. About a quarter of those were measured as diffusivities, which we multiplied by our own heat capacities. For 19 oxide and nitride films the median was 0.8 too, but that range was 0.5 to 1.6, and it predicted the changes between one laboratory's films no better than assuming none. In–Zn and In–Ga–Zn oxides read 0.45 to 0.75, and no oxide of Hf or Zr could be checked. Other temperatures are nearly unchecked, and the cold values can be much lower still, as Si₃N₄'s was at 100 K.", "at_300_k_w_per_m_k": 1.03, "along_x_y_and_z_at_300_k_w_per_m_k": [1.02, 1.0, 1.07], "by_temperature_w_per_m_k": {"100 K": 0.443, "150 K": 0.658, "200 K": 0.822, "250 K": 0.943, "300 K": 1.03, "400 K": 1.15, "500 K": 1.21, "600 K": 1.25}}, "dielectric_response": {"method": "Perturbation theory in r²SCAN+rVV10 by our DFT code, on a shifted 2×2×2 mesh, with the ions' part from the harmonic modes at Γ. One soft mode can dominate that part in a cell.", "known_error": "These weren't themselves checked against measurements. In 356 oxide cells both constants were a median 2% above those of a method in VASP, whose static constant erred by about 25% against measured oxides. That one was 1.6 to 1.8 times too high for five of nine films with much La or Zr, and only 0.4 to 0.6 of the four highest measured constants, those of Nb₂O₅, SrTa₂O₆, LaLuO₃ and a bismuth borate.", "electronic_dielectric_constant": 5.28, "static_dielectric_constant": 24.2, "mean_born_charges_e": {"Hf": 5.41, "O": -2.6, "Ti": 5.13}}, "run_times": ["r²SCAN+rVV10 relaxation, perturbation theory with a field and Allen–Feldman sums in our DFT code (99 atoms): 525 s on 16 vCPUs (AMD EPYC)."]}